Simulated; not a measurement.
{"formula": "Sr3Ge2B6O16", "space_group": "P-1", "property": "surface energy and band edges", "of": {"face": "(0 1 1)", "termination": "O, with SrO at 0.70 Å beneath it as cut"}, "method": {"name": "r²SCAN on a slab, with HSE06 for the band edges that are marked so", "program": "dft", "known_error": "In our tests on ten faces, ionisation energies were on average 0.4 eV off in HSE06 and 0.8 in r²SCAN, and up to 1.1 and 1.7 too low (MgO), and seven faces' affinities 0.3 and 0.4 eV off on average, and up to 0.9 and 1.2; the surface energy is untested."}, "notes": ["The cut parts groups that share a corner in the crystal, and leaves the bridging O on only one of them. Such a face may bond again in a way that wasn't found, and lie much lower.", "The band edges are the crystal's own, and leave out the face's states in the gap.", "The cut breaks 12.4 Sr–O (2.52 to 2.79 Å) and 4.1 B–O (1.49 Å) bonds per nm², for the two new faces together.", "The slab is bare and stoichiometric. A learned potential (PET-OMat) chose its cut and starting positions, from which r²SCAN relaxed it, with its middle held. A reconstruction may have been missed.", "The remaining notes are on the crystal's structure and ground state.", "The gap in r²SCAN is typically 20 to 30% too narrow, by our tests."], "structure": {"cell": {"a": 5.005, "b": 7.343, "c": 8.483, "alpha": 76.49, "beta": 77.2, "gamma": 89.74}, "sites": [["Sr", "1a", 0, 0, 0], ["Sr", "2i", 0.0967, 0.593, 0.7575], ["Ge", "2i", 0.2991, 0.1856, 0.553], ["B", "2i", 0.2707, 0.7422, 0.3042], ["B", "2i", 0.46, 0.3117, 0.9606], ["B", "2i", 0.4611, 0.0903, 0.2409], ["O", "2i", 0.0293, 0.3074, 0.6406], ["O", "2i", 0.1869, 0.3216, 0.9883], ["O", "2i", 0.266, 0.1827, 0.3535], ["O", "2i", 0.2935, 0.9639, 0.6885], ["O", "2i", 0.3312, 0.9347, 0.2043], ["O", "2i", 0.3748, 0.6112, 0.1974], ["O", "2i", 0.3871, 0.704, 0.454], ["O", "2i", 0.409, 0.7719, 0.9147]], "relaxed_in": "r²SCAN", "starting_structure": "a measured one from the Crystallography Open Database", "slab": {"atoms": 81, "thickness_A": 18.3, "surface_cell": {"a": 5.0, "b": 9.84, "gamma": 100.8}}}, "values": {"surface_energy_J_per_m2": 0.71, "ionisation_energy_eV": 7.02, "electron_affinity_eV": 1.65, "ionisation_energy_hse06_eV": 7.9, "electron_affinity_hse06_eV": 1.29, "gap_at_face_eV": 4.88, "filled_surface_states_above_valence_top_eV": 0.49, "tensile_surface_stress_averaged_over_directions_N_per_m": 0.0, "outer_atoms_move_out_from_slab_middle_A": {"O": -0.05}}, "ground_state": {"method": "r²SCAN", "program": "dft", "energy_above_hull_meV_per_atom": 0, "magnetic_order": "none"}, "run_times": {"this_property": ["The learned potential PET-OMat, first guess at the structure, which DFT may not use (27 atoms): 12 s on 4 vCPUs (Intel Xeon).", "The learned potential PET-OMat, screening and relaxations of candidate slabs, 4 runs: from 2.8 min (at most 128 atoms, 1 face) to 9.1 min (at most 128 atoms, 13 faces) on 16 vCPUs (Intel Xeon), summing to 21 min.", "r²SCAN relaxation in a fixed cell, 6 runs (cell with vacuum): from 21 s (54 atoms, 8 k-points, 6 steps) to 57 s (81 atoms, 12 k-points, 8 steps) on 16 vCPUs (AMD EPYC), summing to 4.3 min.", "r²SCAN single point, 11 runs: from 7 s (27 atoms, 48 k-points) to 35 s (81 atoms, 12 k-points, cell with vacuum) on 16 vCPUs (AMD EPYC), summing to 3.5 min.", "r²SCAN single point (27 atoms, 36 k-points): 15 s on 4 vCPUs (AMD EPYC).", "r²SCAN single point with band energies, 3 runs (81 atoms, 12 k-points, cell with vacuum): from 64 s (bands at 22 k-points) to 92 s (bands at 29 k-points) on 16 vCPUs (AMD EPYC), summing to 3.8 min.", "r²SCAN single point with band energies, 2 runs (27 atoms, 24 k-points, bands at 1 k-point): 10 to 14 s each on 4 vCPUs (AMD EPYC).", "HSE06 single point with band energies (27 atoms, 24 k-points, bands at 1 k-point): 32 s on 16 vCPUs (AMD EPYC).", "HSE06 single point, 3 runs (54 atoms, 6 k-points, cell with vacuum): 8.9 to 15 min each on 16 vCPUs (AMD EPYC), summing to 36 min.", "Together these used 19 vCPU-hours.", "These runs were for 3 cuts of its faces together."]}}